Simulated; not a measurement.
{"material": "Lu on 6H-SiC(000-1)", "family": "contacts to silicon carbide", "design": {"semiconductor": "6H-SiC", "face": "(000-1)", "contact": "Lu"}, "name": "Lu on 6H-SiC(000-1)", "semiconductor": "6H-SiC", "semiconductor_face": "(000-1)", "contact": "Lu", "contact_structure": "hcp", "contact_space_group": "P6_3/mmc", "spin": "none, so any magnetic order is left out", "terminating_element": null, "segregated_element": null, "method": "Periodic cells of alternating semiconductor and contact, each with two interfaces and its own orientation of the contact, which takes the strain. The learned potential PET-MAD chose each cell's endings and arrangement. Our DFT code then relaxed all but the semiconductor's middle in r²SCAN (PAW, 480 eV). That build's own runs of the bulk crystals set its energies and levels against tables of the crystals' lattices, energies of formation and HSE06 band edges. Those tables and the comparison with measurements were made beforehand, with older builds of our DFT code. A barrier joins r²SCAN's Fermi level to the bulk's HSE06 band edges through the electrostatic potential in that middle, with spin–orbit coupling in the valence edge. It is the named face's, and the interface energy is the mean of that face's and the opposite one's. The interface energy is against the bulk semiconductor and the strained contact, whose strain energy is the learned potential's, at the chemical potentials given, which are in the middle of any range that is left free, and against the pure element for any added atoms. That with no reservoir has each cell at the potentials that favour it least, of those that the two crystals allow. A relaxation has settled once its forces are under 0.12 eV/Å and the next step promises under 0.03 eV, or once they are under 0.35 eV/Å and two steps have gained under 0.03 eV.", "check_against_measurements": {"summary": "This method failed its comparison with measurements on such contacts. Against 8 published barriers of cleanly laid or reacted contacts on bare 6H-SiC, it was 0.39 eV off (root mean square), and 0.18 eV too high on average. Seven more, on oxygen-covered 3C-SiC, were 0.71 eV too low. Over all 15, the difference between two contacts was 0.51 eV off, which is worse than the 0.41 eV of predicting none, and had the right sign in only 12 of 23 pairs that differ by 0.2 eV or more. Most compounds, and interface energies, are unchecked. The calculated gaps are 0.11 to 0.14 eV under the measured ones in Hara's thesis (Kyoto University). So these values are this method's, and aren't known to be a real contact's.", "properties": {}}, "notes": ["on this polar face the barrier is rough, as the potential's slope in the semiconductor's middle is followed in a straight line to the face", "the 4f electrons of Lu are held in the core, as for a trivalent atom", "every interface is clean and at 0 K; the search lets the outer 3 to 4 Å of each crystal mix, which for a reactive metal can take up most or all of the contact, as that may be only 11 Å thick", "the search is short and can miss the lowest arrangement, and the barriers have no image lowering or band bending", "the k-mesh is shifted to leave out the zone's centre, so states at a band's very edge aren't sampled; a negative barrier means that the Fermi level lies in the band, and its size is rough", "VASP supplied the band edges' small steps from the k-mesh to the true extrema, and the spin–orbit shift", "the search could add or remove outer atoms, so the element that meets the contact needn't be the one that usually ends this face"], "caution": "Some of these results are doubtful; see the notes after them.", "electron_barrier_eV": 1.13, "hole_barrier_eV": 1.78, "hse06_band_gap_eV": 2.91, "interface_energy_J_per_m2": 0.48, "interface_energy_with_no_reservoir_J_per_m2": 0.74, "values_are": "means over the cells", "cells_without_a_result": 0, "barrier_standard_error_eV": 0.27, "barrier_standard_error_is": "from the 0.27 eV by which such a contact's cells usually scatter", "chemical_potentials_against_the_elements_eV": {"Si": -0.36, "C": -0.36, "Lu": 0.0}, "cells": [{"contact_face": "(0001)", "contact_strains_percent": [1.0, 1.0], "area_angstrom2": 32.8, "formula": "C34Lu18Si31", "electron_barrier_eV": 1.13, "hole_barrier_eV": 1.78, "interface_energy_J_per_m2": 0.48, "rough_electron_barrier_at_the_opposite_face_eV": 1.64, "k_mesh": [6, 6, 1], "largest_force_eV_per_angstrom": 0.132, "relaxation_settled": true, "thickest_mixed_layer_angstrom": 2.9, "contact_atoms": 18, "contact_atoms_over_3.6_angstrom_from_the_semiconductors": 9, "structure_from_the_learned_potential": {"lattice_angstrom": [[6.153, 0.0, 0.0], [3.077, 5.329, 0.0], [-2.395, -0.667, 36.12]], "species": ["Lu", "Lu", "Lu", "C", "C", "Lu", "Lu", "Lu", "C", "C", "C", "C", "Si", "Si", "Si", "Si", "Si", "Si", "Si", "C", "C", "C", "C", "Si", "Si", "Si", "Si", "C", "C", "C", "C", "Si", "Si", "Si", "Si", "C", "C", "C", "C", "Si", "Si", "Si", "Si", "C", "C", "C", "C", "Si", "Si", "Si", "Si", "C", "C", "C", "C", "Si", "Si", "Si", "Si", "C", "C", "C", "C", "Si", "Si", "Si", "Si", "C", "C", "C", "C", "Lu", "Lu", "Lu", "Lu", "Lu", "Lu", "Lu", "Lu", "Lu", "Lu", "Lu", "Lu"], "cartesian_positions_angstrom": [[1.831, 1.653, -12.718], [4.981, 3.448, -12.557], [8.248, 4.993, -12.512], [6.967, 3.378, -11.451], [1.047, -0.025, -11.35], [3.031, -0.147, -10.093], [6.304, 1.692, -9.999], [3.123, 3.548, -8.682], [4.611, 2.65, -7.212], [7.672, 2.676, -7.257], [6.17, 0.04, -7.28], [6.169, 5.321, -7.208], [4.617, 0.9, -7.768], [6.122, 3.533, -7.741], [1.571, 0.909, -7.744], [0.004, -0.008, -5.394], [1.55, 2.676, -5.384], [6.158, 5.326, -5.299], [4.6, 2.668, -5.362], [4.621, 0.886, -4.718], [6.153, 3.547, -4.716], [1.538, 0.893, -4.724], [3.074, 3.559, -4.722], [4.615, 0.888, -2.831], [6.153, 3.553, -2.831], [1.538, 0.888, -2.831], [3.077, 3.553, -2.831], [3.077, 1.776, -2.204], [4.615, 4.441, -2.204], [6.153, 1.776, -2.204], [7.692, 4.441, -2.204], [3.077, 1.776, -0.317], [4.615, 4.441, -0.317], [6.153, 1.776, -0.317], [7.692, 4.441, -0.317], [0.0, 0.0, 0.307], [1.538, 2.664, 0.307], [6.153, 5.329, 0.307], [4.615, 2.664, 0.307], [0.0, 0.0, 2.2], [1.538, 2.664, 2.2], [6.153, 5.329, 2.2], [4.615, 2.664, 2.2], [3.077, 1.776, 2.831], [4.615, 4.441, 2.831], [6.153, 1.776, 2.831], [7.692, 4.441, 2.831], [3.076, 1.774, 4.721], [4.615, 4.44, 4.721], [6.154, 1.774, 4.721], [7.692, 4.439, 4.717], [4.615, 0.885, 5.345], [6.154, 3.551, 5.346], [1.538, 0.886, 5.354], [3.076, 3.551, 5.346], [4.615, 0.876, 7.232], [6.16, 3.554, 7.233], [3.068, 3.553, 7.233], [1.538, 0.885, 7.249], [4.615, 2.661, 7.835], [7.691, 2.668, 7.862], [9.223, 5.321, 7.863], [6.159, 5.323, 7.862], [4.614, 2.662, 9.707], [1.536, 2.639, 9.77], [3.058, 0.009, 9.77], [0.023, 0.007, 9.77], [1.538, 0.885, 10.34], [3.084, 3.54, 10.437], [4.617, 0.895, 10.439], [6.149, 3.55, 10.441], [7.726, 4.454, 12.129], [4.671, 2.678, 12.418], [1.614, 0.918, 12.635], [3.569, 4.439, 15.173], [6.682, 2.796, 15.183], [3.712, 0.922, 15.193], [1.578, 0.934, 17.839], [4.651, 2.724, 17.88], [7.742, 4.499, 17.888], [6.73, 2.722, 20.543], [3.647, 4.49, 20.572], [3.583, 0.935, 20.554]]}, "structure_relaxed_in_r2scan": {"lattice_angstrom": [[6.153, 0.0, 0.0], [3.077, 5.329, 0.0], [-2.58, -0.656, 36.377]], "species": ["Lu", "Lu", "Lu", "C", "C", "Lu", "Lu", "Lu", "C", "C", "C", "C", "Si", "Si", "Si", "Si", "Si", "Si", "Si", "C", "C", "C", "C", "Si", "Si", "Si", "Si", "C", "C", "C", "C", "Si", "Si", "Si", "Si", "C", "C", "C", "C", "Si", "Si", "Si", "Si", "C", "C", "C", "C", "Si", "Si", "Si", "Si", "C", "C", "C", "C", "Si", "Si", "Si", "Si", "C", "C", "C", "C", "Si", "Si", "Si", "Si", "C", "C", "C", "C", "Lu", "Lu", "Lu", "Lu", "Lu", "Lu", "Lu", "Lu", "Lu", "Lu", "Lu", "Lu"], "cartesian_positions_angstrom": [[1.971, 1.788, -12.694], [5.112, 3.592, -12.678], [8.317, 5.087, -12.546], [7.02, 3.483, -11.465], [1.114, 0.092, -11.465], [3.017, -0.133, -10.054], [6.306, 1.747, -10.037], [3.094, 3.554, -8.604], [4.612, 2.625, -7.223], [7.654, 2.665, -7.255], [6.166, 0.03, -7.254], [6.158, 5.318, -7.224], [4.625, 0.878, -7.781], [6.109, 3.526, -7.755], [1.55, 0.904, -7.752], [0.001, -0.009, -5.372], [1.54, 2.674, -5.373], [6.154, 5.326, -5.312], [4.598, 2.659, -5.359], [4.617, 0.883, -4.714], [6.147, 3.548, -4.718], [1.536, 0.891, -4.723], [3.072, 3.553, -4.722], [4.615, 0.888, -2.831], [6.153, 3.553, -2.831], [1.538, 0.888, -2.831], [3.077, 3.553, -2.831], [3.077, 1.776, -2.204], [4.615, 4.441, -2.204], [6.153, 1.776, -2.204], [7.692, 4.441, -2.204], [3.077, 1.776, -0.317], [4.615, 4.441, -0.317], [6.153, 1.776, -0.317], [7.692, 4.441, -0.317], [0.0, 0.0, 0.307], [1.538, 2.664, 0.307], [6.153, 5.329, 0.307], [4.615, 2.664, 0.307], [0.0, 0.0, 2.2], [1.538, 2.664, 2.2], [6.153, 5.329, 2.2], [4.615, 2.664, 2.2], [3.077, 1.776, 2.831], [4.615, 4.441, 2.831], [6.153, 1.776, 2.831], [7.692, 4.441, 2.831], [3.078, 1.776, 4.717], [4.617, 4.442, 4.717], [6.156, 1.777, 4.717], [7.692, 4.442, 4.713], [4.617, 0.888, 5.344], [6.155, 3.554, 5.344], [1.54, 0.889, 5.353], [3.078, 3.554, 5.343], [4.618, 0.881, 7.226], [6.164, 3.559, 7.226], [3.071, 3.559, 7.226], [1.541, 0.89, 7.245], [4.618, 2.667, 7.837], [7.694, 2.676, 7.861], [9.225, 5.326, 7.862], [6.164, 5.327, 7.861], [4.62, 2.667, 9.698], [1.543, 2.64, 9.765], [3.058, 0.017, 9.765], [0.03, 0.016, 9.765], [1.543, 0.891, 10.332], [3.096, 3.546, 10.457], [4.621, 0.908, 10.457], [6.145, 3.549, 10.457], [7.705, 4.449, 12.063], [4.633, 2.683, 12.365], [1.559, 0.903, 12.591], [3.573, 4.421, 15.197], [6.685, 2.739, 15.192], [3.669, 0.884, 15.195], [1.567, 0.931, 17.822], [4.642, 2.708, 17.865], [7.718, 4.485, 17.9], [6.716, 2.694, 20.621], [3.646, 4.482, 20.609], [3.621, 0.912, 20.605]]}}], "notes_on_the_results": {"notes": ["in its cell the two crystals have mixed, so the interface isn't abrupt: the barrier there is that of the mixed layer found, and not of the contact's own crystal and face, and the interface energy includes the heat of that reaction, as far as this thin cell and short search let it go", "the search could add or remove atoms at the chemical potentials given, as if from a reservoir, and the interface energy includes what that gained; had the two crystals been their only source, with pure elements left over, the same cells would give 0.74 J/m², or less if those elements reacted in turn", "the bulk lattices, and any relaxation that isn't's, with its printed forces, are from older builds, which hold a lanthanide's 4f shell in the core by other PAW files: pslibrary's, with an added f projector"]}, "run_times": ["structure search with the learned potential PET-MAD (83 atoms): 419 s on 16 vCPUs (AMD EPYC).", "r²SCAN relaxation in our DFT code (83 atoms): 215 s on 16 vCPUs (AMD EPYC).", "r²SCAN single point of a contact's cell in our DFT code (83 atoms): 46 s on 16 vCPUs (AMD EPYC).", "r²SCAN single point of the bulk semiconductor in our DFT code (12 atoms): 5 s on 16 vCPUs (AMD EPYC).", "r²SCAN single points of the bulk references in our DFT code, 3 runs (2 to 12 atoms): 8 to 9 s each on 8 vCPUs (AMD EPYC, Intel Xeon).", "r²SCAN single points of the bulk references in our DFT code (2 atoms): 4 s on 16 vCPUs (AMD EPYC)."]}